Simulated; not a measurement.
{"formula": "Au2ZrGe", "space_group": "P4/mmm", "property": "Bader charges", "method": {"name": "r²SCAN, with Bader's analysis of the density", "program": "our DFT code", "known_error": "In our tests on over 100 crystals, our DFT code's and VASP's mean charges of an element differed by 0.01 e in the median, and by about 0.3 e at most, in perchlorates, where our DFT code's match a calculation with all the electrons."}, "notes": ["A Bader charge is not an oxidation state: in a salt it's usually smaller, and in an alloy it also counts how the atoms share the space.", "Our own script averages the atoms' charges, and gives any maximum of the density on a bond between two like atoms of a non-metal or metalloid to those atoms.", "Electrons between the atoms, as in an electride, count as an atom's unless the density has a maximum there.", "The values leave out spin–orbit coupling."], "structure": {"cell": {"a": 3.934, "c": 4.744}, "sites": [["Au", "2e", 0, 0.5, 0.5], ["Zr", "1a", 0, 0, 0], ["Ge", "1c", 0.5, 0.5, 0]], "relaxed_in": "r²SCAN", "starting_structure": "a calculated one from the Alexandria database"}, "values": {"mean_charges_e": {"Au": -0.55, "Zr": 1.66, "Ge": -0.55}, "mean_basin_volumes_Å3": {"Au": 20.3, "Zr": 13.9, "Ge": 19.0}}, "ground_state": {"method": "r²SCAN", "program": "our DFT code", "energy_above_hull_meV_per_atom": 100, "magnetic_order": "none"}, "run_times": {"this_property": ["Our DFT code, r²SCAN single point with Bader charges (4 atoms, 2,800 k-points): 24 s on 4 vCPUs (Intel Xeon)."]}}